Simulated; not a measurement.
{"formula": "EuPO4", "space_group": "P2_1/c", "property": "magnetic ground state among collinear orders", "method": {"name": "r²SCAN", "program": "dft", "known_error": "On compounds whose moments are Eu's in our tests, it told rightly whether a magnet has a net moment or is an antiferromagnet in 40 of 65, gave a net moment to 25 of the 51 antiferromagnets, and gave moments to all 6 that have no magnetic order. Its competing phases and elements may have used one too. Put on one zero, their energies agreed within 0.13 meV per atom in nine of ten, but about one magnetic run in fifty ended in another state."}, "notes": ["The moments are spins alone, and a site's is that within a sphere whose radius is about 0.4 of its atom's shortest bond.", "A label such as O3 counts that element's sites, in the structure's order.", "r²SCAN puts Eu's filled 4f levels too high, which narrows the gap of a compound of divalent Eu or closes it, and its volume can be 5% too small. It also binds trivalent Eu too weakly, by about 0.6 eV for each Eu atom beyond its usual error, in our test against measurement.", "Beside the open 4f shell of trivalent Ce, Eu or Yb, the gap in r²SCAN usually opens at the 4f levels, and was 4 to 8 times too narrow in our tests on five oxides."], "caution": "Some of these results are doubtful; see the notes after them.", "structure": {"cell": {"a": 6.365, "b": 6.909, "c": 8.056, "beta": 126.37}, "sites": [["Eu", "4e", 0.1841, 0.1581, 0.2788], ["P", "4e", 0.3099, 0.6626, 0.1969], ["O", "4e", 0.1196, 0.6641, 0.6168], ["O", "4e", 0.1882, 0.5052, 0.2502], ["O", "4e", 0.3395, 0.6031, 0.0278], ["O", "4e", 0.409, 0.2122, 0.1217]], "relaxed_in": "r²SCAN", "starting_structure": "a measured one from the Crystallography Open Database"}, "values": {"magnetic_order": "ferromagnetic", "kind_of_order_is_decided_in_this_method": true, "net_moment_μB_per_formula_unit": 6.0, "magnetisation_T": 0.98, "site_moments_μB": {"Eu": 6.01, "O3": -0.03, "O4": -0.04}, "list_of_orders": [{"order": "parallel spins", "energy_meV_per_magnetic_atom": 0}, {"order": "spins opposed in all of the Eu–Eu pairs at 4.04 Å, 1/3 at 4.23 Å and all at 5.29 Å", "energy_meV_per_magnetic_atom": 2.2}, {"order": "spins opposed in half of the Eu–Eu pairs at 4.04 Å, 2/3 at 4.23 Å and half at 5.29 Å", "energy_meV_per_magnetic_atom": 2.8}, {"order": "spins opposed in half of the Eu–Eu pairs at 4.04 Å, half at 4.23 Å and half at 5.29 Å", "energy_meV_per_magnetic_atom": 3.1}]}, "ground_state": {"method": "r²SCAN", "program": "dft", "energy_above_hull_meV_per_atom": 0}, "notes_on_the_results": {"notes": ["By their coarse meshes of k-points, the list's energies can be several meV off.", "Its Eu has a moment of about 6 μB, which marks it as trivalent, or nearly so. The real trivalent ion has no moment in its ground state, since its orbital moment, which is left out here, cancels its spin. r²SCAN also puts its one empty majority-spin 4f level at or just above the Fermi level, which closes any real gap or makes it far too narrow.", "This is the lowest state found from 14 collinear starts. The list's distances and energies, per Eu, are from rougher runs with fewer k-points, on the structure relaxed from parallel spins. With the full k-points, and relaxed only where that promised a gain, the best other state lies 2.2 meV per Eu higher. The list leaves out further states, from +3.2 up."]}}